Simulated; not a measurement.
{"formula": "TiMnCo2", "space_group": "P4/mmm", "property": "magnetic moments under pressure", "method": {"name": "r²SCAN, from cells of slightly less and more volume with the shape and atoms relaxed, at 0 K", "program": "dft", "known_error": "In our tests of r²SCAN on three strongly magnetic metals, the net moment's fall with pressure was within 12% of the measured one in two of them, but three times too small in YFe₂, and in 29 crystals whose d ln m/d ln V was 1 or more, another meta-GGA found no magnetic order in half, and typically differed by a factor of two in the rest."}, "notes": ["The remaining notes are on the crystal's structure and ground state.", "r²SCAN can give a metal moments that are too large, or that the real one lacks, and can choose the wrong order."], "structure": {"cell": {"a": 4.069, "c": 3.014}, "sites": [["Ti", "1a", 0, 0, 0], ["Mn", "1c", 0.5, 0.5, 0], ["Co", "2e", 0, 0.5, 0.5]], "relaxed_in": "r²SCAN", "starting_structure": "a calculated one from the Open Quantum Materials Database"}, "values": {"log_moment_slope_with_log_volume": 0.93, "hydrostatic_bulk_modulus_GPa": 169}, "ground_state": {"method": "r²SCAN", "program": "dft", "energy_above_hull_meV_per_atom": 0, "magnetic_order": "ferrimagnetic"}, "notes_on_the_results": {"notes": ["With 2% less and more volume (steps of 0.02 in ln V), and the shape and atoms relaxed, in the same magnetic order, the pressure changes by +3.54 and −3.21 GPa, which is a bulk modulus of 169 GPa. Each 1% of volume changes a by 0.34% and c by 0.31%.", "The integral of the spin density's size, which is 1.88 μB per atom, changes by −1.83% when squeezed and by +1.88% when stretched, so d ln m/d ln V is 0.93. The net moment changes by −0.005 and +0.004 μB per formula unit."]}, "run_times": {"this_property": ["r²SCAN relaxation in a fixed cell, 5 runs (4 atoms, 4,312 k-points, spin-polarised, 1 step): 13 to 18 s each on 16 vCPUs (Intel Xeon), summing to 76 s."]}}